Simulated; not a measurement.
{"formula": "Cs2RbPb2I7", "space_group": "I4/mmm", "property": "orbital make-up of the electronic states", "method": {"name": "r²SCAN+rVV10, with Löwdin's projections of the states", "program": "our DFT code", "known_error": "In our tests on 61 crystals, our DFT code and VASP agreed within 0.05 eV on a centre and 1 point on a share nine times in ten, but another choice of orbitals often changes a share by 10 to 60% of itself, and typically moves a centre by 0.1 eV, or by 0.3 for an early metal's d and 0.7 for a metal's p."}, "notes": ["Our DFT code projects the states on free atoms' orbitals, made orthogonal by Löwdin's method, and our own script averages over energy, so counts and shares are approximate.", "A shell's centre is the mean energy of the middle 80% of its filled states, over all its element's atoms, and its marks are the means around their 10% and 90% points. Its count includes its share of the bonds, so a formally empty shell has one too.", "Energies are from the valence-band top, and states are counted down to −17 eV. A shell may have gaps between its marks, so its centre is a mean and needn't be a level. Weight in a distant band can pull a mark far out, and the centre too.", "The shares of the highest filled and the lowest empty state are means over any states that are degenerate with them. Those within 0.3 eV can differ, since a flatter band nearby can outweigh that state.", "The rest of the states lies in shells that aren't named, such as most elements' outer s, or in no orbital, as between the atoms. Most metals' empty p shells aren't projected on, so their neighbours' counts and shares take in part of that weight.", "The empty d shell of Cs isn't projected on, so the other atoms' shares take in part of that weight.", "These states are calculated without spin–orbit coupling, which would split Cs 5p, I 5p, Pb 6p and Rb 4p.", "The remaining notes are on the crystal's structure and ground state.", "Without spin–orbit coupling, the gap in r²SCAN+rVV10 of a halide of Tl or Pb is typically about 10% too narrow.", "With spin–orbit coupling a gap in r²SCAN+rVV10 is usually too narrow, so it needn't be nearer the real one than the gap without."], "values": {"filled_shells": {"Cs 5p": {"electrons_per_atom": 6.0, "centre_eV": -8.14, "lower_mark_eV": -8.2, "upper_mark_eV": -8.1}, "Rb 4p": {"electrons_per_atom": 6.0, "centre_eV": -11.09, "lower_mark_eV": -11.1, "upper_mark_eV": -11.1}, "Pb 6s": {"electrons_per_atom": 2.0, "centre_eV": -7.13, "lower_mark_eV": -9.8, "upper_mark_eV": -1.1}, "Pb 6p": {"electrons_per_atom": 1.7, "centre_eV": null, "lower_mark_eV": null, "upper_mark_eV": -1.7}, "I 5p": {"electrons_per_atom": 5.5, "centre_eV": -1.64, "lower_mark_eV": -3.0, "upper_mark_eV": -0.8}}, "shares_within_0.3_eV_of_the_valence_band_top_percent": {"I 5p": 72, "Pb 6s": 23, "Pb 6p": 4, "the rest": 2}, "shares_within_0.3_eV_of_the_conduction_band_bottom_percent": {"Pb 6p": 78, "I 5p": 7, "the rest": 14}, "shares_of_the_highest_filled_state_percent": {"I 5p": 72, "Pb 6s": 26, "the rest": 1}, "shares_of_the_lowest_empty_state_percent": {"Pb 6p": 82, "I 5p": 3, "the rest": 16}}, "structure": {"cell": {"a": 6.237, "c": 31.193}, "sites": [["Cs", "4e", 0, 0, 0.1762], ["Rb", "2a", 0, 0, 0], ["Pb", "4e", 0, 0, 0.3972], ["I", "2b", 0, 0, 0.5], ["I", "4e", 0, 0, 0.297], ["I", "8g", 0, 0.5, 0.0934]], "relaxed_in": "r²SCAN+rVV10", "starting_structure": "a calculated one from the Alexandria database"}, "ground_state": {"method": "r²SCAN+rVV10", "program": "our DFT code", "energy_above_hull_meV_per_atom": 67, "magnetic_order": "none"}, "notes_on_the_results": {"notes": ["Part of Pb 6p lies far down, among the s bands, which pull its lower mark down to −12.0 eV, and can pull its centre too, which comes out at −4.00 eV, so neither is given as a value.", "The highest energy at which Cs 5p holds most of the states is −8.06 eV, with no empty range between that and the next filled states. The highest energy at which Rb 4p holds most of the states is −11.06 eV, and the next band begins 2.55 eV above that.", "The remaining notes are on the crystal's structure and ground state.", "The crystal's relaxation began in space group C2/m with 12 atoms in the primitive cell, and ended within 0.03 Å of the higher symmetry of space group I4/mmm."]}, "run_times": {"this_property": ["Our DFT code, r²SCAN+rVV10 single point with density of states (12 atoms, 48 k-points, 324-point k-mesh for the density of states): 32 s on 16 vCPUs (AMD EPYC)."]}}